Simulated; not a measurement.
{"formula": "CaFeSi2O6", "space_group": "C2/c", "property": "the electronic and static permittivities, Born charges and optical vibrations at Γ", "method": {"name": "the dielectric response, starting from the crystal as relaxed in r²SCAN+U (U = 2.5 eV on Fe)", "program": "our DFT code", "run_in": "r²SCAN+U, with HSE06's ε∞", "as_run": ["Our DFT code calculated the vibrations at Γ and the Born charges in r²SCAN+U, from the forces and the Berry phases with atoms moved, for the relaxed crystal, in its magnetic order. Perturbation theory here doesn't take that functional with spin, so the electronic permittivity is HSE06's, on the same structure. In our tests HSE06's electronic permittivity was 5% below the measured one in MnO, and 7 to 25% below PBEsol+U's in four oxides."], "by_quantity": ["birefringence: HSE06, on the structure from r²SCAN+U, of the electrons alone, at long wavelengths; in size", "electronic permittivity: HSE06, on the structure from r²SCAN+U", "refractive index: HSE06, on the structure from r²SCAN+U, of the electrons alone, at long wavelengths"], "in_general": "Perturbation theory gives the electronic permittivity and, except in most magnets, the Born charges. Where it can't take the ground state's functional, another stands in. Harmonic vibrations give the ions' part. Against measurements, r²SCAN's electronic permittivity was typically 5% off (HSE06's 2%), at worst 31% high or 66% low, and the top frequency 3%. Across 120 crystals, r²SCAN's static permittivity was typically 4% off below 20, and 21% above. Our DFT code gives the electrons' response and force constants. A repeat uses VASP. Our own scripts take slopes where runs give only forces or Berry phases, impose symmetry and sum rules, find the modes, and apply Gonze and Lee's formulas."}, "notes": ["Our DFT code calculated the vibrations at Γ and the Born charges in r²SCAN+U, from the forces and the Berry phases with atoms moved, for the relaxed crystal, in its magnetic order. Perturbation theory here doesn't take that functional with spin, so the electronic permittivity is HSE06's, on the same structure. In our tests HSE06's electronic permittivity was 5% below the measured one in MnO, and 7 to 25% below PBEsol+U's in four oxides."], "structure": {"cell": {"a": 9.85, "b": 9.031, "c": 5.256, "beta": 104.67}, "sites": [["Ca", "4e", 0, 0.1999, 0.25], ["Fe", "4e", 0, 0.5911, 0.25], ["Si", "8f", 0.2118, 0.0927, 0.7658], ["O", "8f", 0.1199, 0.4085, 0.1545], ["O", "8f", 0.1359, 0.2461, 0.6751], ["O", "8f", 0.15, 0.0199, 0.0061]], "relaxed_in": "r²SCAN+U (U = 2.5 eV on Fe)", "starting_structure": "a measured one from the Crystallography Open Database"}, "values": {"electronic_permittivity": "3.0 (in HSE06, on the structure from r²SCAN+U)", "static_permittivity": 9.1, "refractive_index": "1.733 (in HSE06, on the structure from r²SCAN+U)", "birefringence": "0.029 (in HSE06, on the structure from r²SCAN+U)", "lowest_optical_vibration_at_Γ_in_cm⁻¹": "106 (in r²SCAN+U)", "highest_vibration_at_Γ_without_the_longitudinal_shift_in_cm⁻¹": "1055 (in r²SCAN+U)", "highest_vibration_at_Γ_with_the_longitudinal_shift_in_cm⁻¹": 1133}, "notes_on_the_results": {"notes": ["Electronic permittivity ε∞, with the ions held: 2.99 along b, and from 2.96 to 3.06 in the plane of a and c, with a mean of 3.00. Well below the gap and above the vibrations, the mean gives a refractive index of 1.733, and the birefringence is 0.029.", "Born charges in e, as means over directions: Ca +2.47, Fe +2.30, Si +3.26, O1 −1.86 (principal values −2.32, −1.70 and −1.56), O2 −1.87 (principal values −2.56, −1.68 and −1.36), O3 −1.92 (principal values −2.84, −1.50 and −1.40).", "Static permittivity, with the ions free and the cell held: 7.90 along b, and from 7.70 to 11.6 in the plane of a and c, with a mean of 9.08. Of the 6.08 that the ions add to the mean, 1.19 comes from the vibration at 120 cm⁻¹ (kinetic energy 46% Ca, 38% O and 13% Fe), 0.75 from that at 180 cm⁻¹ (39% Fe, 28% Ca and 28% O) and 0.75 from that at 293 cm⁻¹ (40% O, 37% Ca, 12% Si and 10% Fe). The polar vibrations' mean frequency, weighted by what each adds and taken over inverse squares, is 198 cm⁻¹.", "Optical vibrations at Γ, without the longitudinal shift, run from 106 to 1055 cm⁻¹, and number 57. The lowest one's kinetic energy is 57% Ca, 15% O, 15% Si and 12% Fe, and the highest one's 57% O and 43% Si. With the field that a long polar wave brings, the highest frequency in any direction is 1133 cm⁻¹.", "For comparison, the crystal was relaxed again and calculated wholly in PBEsol, with a U of 3.5 eV on Fe. Its volume there is 0.4% smaller. That gives a mean electronic permittivity of 3.36 and a static one of 9.85, with the lowest vibration at 103 cm⁻¹."]}, "run_times": {"this_calculation": ["Our DFT code, r²SCAN+U finite-difference Γ-point phonons with their ground state (40 atoms, 24 k-points, spin-polarised): 1.8 h on 16 vCPUs (Intel Xeon).", "Our DFT code, r²SCAN+U single point with Berry-phase polarisation, 31 runs (40 atoms, 45 k-points, spin-polarised): 77 s to 12 min each on 16 vCPUs, summing to 3.0 h.", "Our DFT code, HSE06 single point (40 atoms, 6 k-points, spin-polarised): 6.0 min on 16 vCPUs (Intel Xeon).", "Our DFT code, HSE06 DFPT permittivity and Born charges with their ground state (40 atoms, 6 k-points, spin-polarised): 11 min on 32 vCPUs (Intel Xeon).", "Our DFT code, PBEsol+U single point, 4 runs (40 atoms, spin-polarised): from 21 s to 53 s (both of those: 24 k-points) on 16 vCPUs (AMD EPYC), summing to 2.1 min.", "Our DFT code, PBEsol+U search for the lowest filling of the orbitals (40 atoms, 6 k-points, spin-polarised, light settings): 75 s on 4 vCPUs (AMD EPYC).", "Our DFT code, PBEsol+U relaxation (40 atoms, 24 k-points, spin-polarised, 6 steps): 1.7 min on 16 vCPUs (AMD EPYC).", "Our DFT code, PBEsol+U single point with band energies, 3 runs (40 atoms, 84 k-points, spin-polarised): from 22 s (bands at 20 k-points) to 85 s (bands at 81 k-points) on 16 vCPUs, summing to 2.4 min.", "Our DFT code, PBEsol+U DFPT Γ-point phonons, permittivity and Born charges with their ground state (40 atoms, 45 k-points, 96-point k-mesh for the field's response in a reduced basis, spin-polarised): 3.3 h on 16 vCPUs (Intel Xeon).", "Together these used 139 vCPU-hours."]}}